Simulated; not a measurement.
{"formula": "V3Ru7", "space_group": "Immm", "property": "plasma frequency and Fermi velocity", "method": {"name": "r²SCAN", "program": "The DFT code and BoltzTraP2 26.3.1", "known_error": "In our tests on 28 metals, its plasma frequencies missed the measured ones by 13% in the median and were mostly too high, most of all in the magnets Fe and FeSn, at 1.7 and 2.6 times the measured."}, "notes": ["BoltzTraP2 interpolated the bands from 5117 irreducible k-points. The sums over the Fermi surface are at 300 K, without spin–orbit coupling. The plasma frequency is Drude's, unscreened. All electrons are taken to have one mean free path λ, which isn't calculated. Correlations that make electrons heavier are left out."], "values": {"plasma_frequency_eV": 3.81, "rms_fermi_velocity_1e5_m_per_s": 3.03, "resistivity_times_mean_free_path_1e-16_ohm_m2": 11.6, "lowest_plasma_frequency_eV": 3.03, "highest_plasma_frequency_eV": 4.23, "resistivity_times_mean_free_path_along_best_axis_1e-16_ohm_m2": 8.76, "resistivity_times_mean_free_path_along_worst_axis_1e-16_ohm_m2": 17.7}, "structure": {"cell": {"a": 4.055, "b": 5.32, "c": 12.464}, "sites": [["V", "2a", 0, 0, 0], ["V", "4j", 0.5, 0, 0.3051], ["Ru", "2d", 0.5, 0, 0.5], ["Ru", "4i", 0, 0, 0.2002], ["Ru", "8l", 0, 0.2513, 0.3935]], "relaxed_in": "r²SCAN", "starting_structure": "a calculated one from the Alexandria database"}, "ground_state": {"method": "r²SCAN", "program": "dft", "energy_above_hull_meV_per_atom": 110, "magnetic_order": "none"}, "notes_on_the_results": {"notes": ["The plasma frequency is 4.23 eV along a, 4.05 along b and 3.03 along c, with a root mean square of 3.81. On their own k-mesh, these sums have 0.81 states per eV and atom at the Fermi level.", "The resistivity times λ is 8.76 × 10⁻¹⁶ Ω m² along a, 11.2 along b and 17.7 along c, with a harmonic mean of 11.6."]}, "run_times": {"this_property": ["r²SCAN single point with band energies (10 atoms, 320 k-points, bands at 98 k-points): 41 s on 4 vCPUs (Intel Xeon).", "r²SCAN single point with band energies, 13 runs (10 atoms, 320 k-points): from 8 s (bands at 320 k-points) to 45 s (bands at 645 k-points) on 16 vCPUs, summing to 3.8 min.", "BoltzTraP2, band interpolation and Boltzmann transport, 4 runs (10 atoms, 9 bands): from 5 s (98 irreducible k-points) to 16 s (1,734 irreducible k-points) on 4 vCPUs (Intel Xeon), summing to 31 s.", "BoltzTraP2, band interpolation and Boltzmann transport (10 atoms, 9 bands, 5,117 irreducible k-points): 88 s on 32 vCPUs (AMD EPYC).", "Together these used 1.9 vCPU-hours."]}}